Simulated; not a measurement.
{"formula": "GdPaTe4", "space_group": "Imm2", "property": "magnetic ground state among collinear orders", "method": {"name": "r²SCAN+rVV10", "program": "dft", "known_error": "On compounds of Ce, Yb and the actinides in our tests, it told rightly whether a magnet has a net moment or is an antiferromagnet in 29 of 41, and gave moments to 30 of 43 that have no magnetic order. Its competing phases and elements may have used any of our builds. Put on one zero, their energies agreed within 0.13 meV per atom in nine of ten, but about one magnetic run in fifty ended in another state."}, "notes": ["The moments are spins alone, and a site's is that within a sphere whose radius is about 0.4 of its atom's shortest bond.", "A label such as Te1 counts that element's sites, in the structure's order.", "The values with spin–orbit coupling rest on a further run, with no atom moved and the spins started along c. All the others leave it out.", "The polarisation is averaged over about 0.1 eV.", "Few compounds of Pa have been made, so a missing competing phase is likelier than usual.", "A partly filled 5f shell has several states in r²SCAN, and a calculation can end in one that is up to 0.1 eV per atom above the lowest, with another gap and another ranking of the magnetic orders. In our tests, r²SCAN's volumes for metals with moments on uranium, plutonium or americium ran from 6% too small to 15% too large.", "DFT can miss strong correlation in the 5f bands of protactinium, so the real states at the Fermi level may be quite different.", "r²SCAN+rVV10 can give a metal moments that are too large, or that the real one lacks, and can choose the wrong order."], "caution": "Some of these results are doubtful; see the notes after them.", "structure": {"cell": {"a": 4.173, "b": 6.144, "c": 14.228}, "sites": [["Gd", "2a", 0, 0, 0], ["Pa", "2a", 0, 0, 0.2738], ["Te", "2b", 0, 0.5, 0.3402], ["Te", "2b", 0, 0.5, 0.9328], ["Te", "4d", 0, 0.2518, 0.6397]], "relaxed_in": "r²SCAN+rVV10", "starting_structure": "a guess, made by putting other elements into another crystal's structure, and relaxing or resizing it with learned potentials"}, "values": {"magnetic_order": "ferromagnetic", "kind_of_order_is_decided_in_this_method": false, "net_moment_μB_per_formula_unit": 8.23, "magnetisation_T": 0.53, "site_moments_μB": {"Gd": 7.09, "Pa": 0.93, "Te1": -0.06, "Te2": -0.06}, "spin_polarisation_at_fermi_level_percent": 42, "with_spin_orbit": {"sizes_of_spin_moments_μB": {"Gd": 7.06, "Pa": 0.78}, "net_spin_moment_μB_per_formula_unit": 8.0}, "without_it_on_the_same_k_points": {"sizes_of_spin_moments_μB": {"Gd": 7.09, "Pa": 0.93}, "net_spin_moment_μB_per_formula_unit": 8.16}, "list_of_orders": [{"order": "parallel spins", "energy_meV_per_magnetic_atom": 0}, {"order": "spins opposed in none of the Pa–Pa pairs at 6.17 Å, none of the Gd–Pa pairs at 3.88 Å and all at 4.92 Å", "energy_meV_per_magnetic_atom": 0.6}, {"order": "spins opposed in all of the Pa–Pa pairs at 6.17 Å, none of the Gd–Pa pairs at 3.88 Å and half at 4.92 Å", "energy_meV_per_magnetic_atom": 2.9}, {"order": "Gd opposed to Pa (spins opposed in none of the Pa–Pa pairs at 6.17 Å, all of the Gd–Pa pairs at 3.88 Å and all at 4.92 Å)", "energy_meV_per_magnetic_atom": 17.6}]}, "ground_state": {"method": "r²SCAN+rVV10", "program": "dft", "energy_above_hull_meV_per_atom": 0}, "notes_on_the_results": {"notes": ["By their coarse meshes of k-points, the list's energies can be several meV off.", "The moments on protactinium are the spins alone, without the orbital moment, which opposes the spin and is usually as large or larger. The real moments on protactinium, and their order, may be quite different, and in many such metals they vanish.", "The magnetic order is undecided, since the lowest states are too close to rank with confidence. One of them has opposed spins and no net moment, and the values are for another. The pairs of Pa spins that Te bridges at over 140° are Pa–Te–Pa at 6.14 Å (146°).", "This is the lowest state found from 11 collinear starts. The list's distances and energies, per Gd or Pa atom, are from rougher runs with fewer k-points, on the structure relaxed from parallel spins. With the two compared states relaxed and with the full k-points, the best other state lies 1.1 meV per Gd or Pa atom higher. The list leaves out further states, from +9.1 up."]}}